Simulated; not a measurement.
{"formula": "K2MgSnPo4", "space_group": "I-42m", "property": "refractive index and optical absorption", "method": {"name": "r²SCAN with spin–orbit coupling, by independent particles, with the shift that would give HSE06's gap without the coupling, and without excitons, local fields or phonons", "program": "dft", "known_error": "In our tests it missed 15 measured gaps of compounds of Tl, Pb or Bi by 0.4 eV on average, mostly too low, and eight refractive indices were 4% too high."}, "notes": ["Each transition is smeared by 0.1 eV, which limits how well an onset is placed.", "The remaining notes are on the crystal's structure and ground state.", "Nearly all the compounds of Po from which the hull is built are copies of like elements' compounds, so a missing competing phase is likelier than usual.", "The ground state's two gaps alone don't show whether spin–orbit coupling has inverted the bands.", "Without spin–orbit coupling, the gap in r²SCAN+rVV10 of a compound of Pb, Bi or Po can be far wider than the real one, as it is in PbTe and Bi₂Te₃.", "With spin–orbit coupling a gap in r²SCAN+rVV10 is usually too narrow, unless the bands are inverted, so it needn't be nearer the real one than the gap without."], "caution": "Some of these results are doubtful; see the notes after them.", "values": {"refractive_index_at_long_wavelengths": 2.98, "electronic_permittivity": 8.85, "refractive_index_at_589_nm": 2.64, "refractive_index_at_589_nm_by_polarisation": {"across c": 2.63, "along c": 2.75}, "birefringence_at_long_wavelengths": 0.422, "birefringence_at_589_nm": 0.124, "abbe_number": null, "onset_of_direct_absorption_at_1_per_μm_eV": 1.32, "onset_above_band_gap_eV": 0.67, "onset_of_direct_absorption_at_10_per_μm_eV": 1.64, "direct_absorption_at_589_nm_per_μm": 21, "efficiency_of_an_ideal_solar_cell_0.5_μm_thick_by_direct_absorption_percent": 11.8}, "structure": {"cell": {"a": 8.809, "c": 7.408}, "sites": [["K", "4c", 0, 0.5, 0], ["Mg", "2a", 0, 0, 0], ["Sn", "2b", 0, 0, 0.5], ["Po", "8i", 0.1794, 0.1794, 0.2558]], "relaxed_in": "r²SCAN+rVV10", "starting_structure": "a guess, made by putting other elements into another crystal's structure, with its cell estimated from like compounds, by learned potentials and a fit to DFT's volumes"}, "ground_state": {"method": "r²SCAN+rVV10", "program": "dft", "energy_above_hull_meV_per_atom": 0, "magnetic_order": "none"}, "notes_on_the_results": {"notes": ["Every transition is moved up by 0.34 eV, which without the coupling would make the least direct gap 1.28 eV, as in HSE06. The coupling leaves r²SCAN's least direct gap as it is. It narrows r²SCAN's band gap by 0.43 eV, and the same change turns the 1.08 eV in HSE06 into 0.65 eV.", "The absorption at 589 nm is rough: near that height above the edge, a sum on this k-mesh without the coupling is up to 30% off the converged absorption. The absorption that is given below without the coupling is the converged one.", "The polarisations' onsets lie close together: their spread, from where one reaches 1 per μm to where all do, is 0.08 eV.", "Up to 8 eV, the mean ε₂, smoothed by 0.1 eV, has peaks of 9.4 at 1.8 eV, 9.2 at 3.5 eV and 9.4 at 4.2 eV.", "Light of 589 nm lies above the direct gap, so the index there is the real part of a complex one, which we haven't tested and which can change fast with the wavelength. The mean index doesn't rise from 656 nm to 486, where it is 3.22 and 2.56, so it has no Abbe number.", "Sunlight (AM1.5G) offers 61.1 mA/cm² above the band gap of 0.65 eV, of which a film 500 nm thick on a mirror, with no reflection at its front, absorbs 35.2 by direct transitions. With only the radiative loss of a perfect absorber with that gap, a film's efficiency would be 11.8%. With so indirect a gap a real film also absorbs with a phonon's help, as silicon does, and could be far more efficient.", "Without the coupling, by the same functional and shift, absorption would reach 1 per μm at 1.85 eV, which is 0.77 eV above its band gap of 1.08 eV; at 589 nm the absorption would be 11 per μm and the index 4.01; a film's efficiency would be 14.5%."]}, "run_times": {"this_property": ["r²SCAN single point, 2 runs (8 atoms): 9 s (32 k-points) and 16 s (5×5×5 k-mesh) on 4 vCPUs (Intel Xeon).", "r²SCAN single point with band energies, 2 runs (8 atoms, 32 k-points): 14 s (bands at 12 k-points) and 27 s (bands at 38 k-points) on 4 vCPUs (Intel Xeon).", "HSE06 single point with band energies (8 atoms, 45 k-points, bands at 5 k-points): 52 s on 16 vCPUs (Intel Xeon).", "r²SCAN+SOC single point with band energies (8 atoms, 32 k-points, with a search for the band edges over many further k-points): 77 s on 16 vCPUs (AMD EPYC).", "r²SCAN+SOC ground state and band symmetries (8 atoms, 4×4×4 k-mesh): 25 s on 16 vCPUs (AMD EPYC).", "r²SCAN+SOC single point with independent-particle optics (8 atoms, 192 k-points, 5,184-point k-mesh for the optics, 100 empty bands): 22 min on 32 vCPUs (Intel Xeon).", "r²SCAN single point with independent-particle optics (8 atoms, 192 k-points, 5,184-point k-mesh for the optics, 50 empty bands): 5.5 min on 16 vCPUs (Intel Xeon).", "r²SCAN single point with independent-particle optics (8 atoms, 4×4×4 k-mesh, 50 empty bands, k·p interpolation between the k-points): 3.5 min on 4 vCPUs (Intel Xeon).", "Together these used 14 vCPU-hours."]}}